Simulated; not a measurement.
{"formula": "RhPd3Ge4", "space_group": "Pm", "property": "relaxed structure and formation energy", "method": {"name": "r²SCAN", "program": "dft", "known_error": "On alloys and other crystals with few anions or none in our tests, it missed measured formation enthalpies by 0.05 eV per atom and volumes by 1.5% on average. Its competing phases and elements may have used one too. Put on one zero, their energies agreed within 0.13 meV per atom in nine of ten, but about one magnetic run in fifty ended in another state."}, "notes": ["A learned potential took the relaxation's first steps, and DFT finished it. No distortion of lower symmetry was looked for, except any that an order of spins or orbitals brings, so the crystal may be unstable against one.", "The hull is built from a list of measured and predicted phases of these elements, in the same method. Most of those were relaxed by a learned potential and then loosely by DFT, which in a few left the potential's cell as it was.", "In our tests the cohesive energies of 22 transition metals missed by 0.4 eV per atom on average, and a compound carries its elements' errors in proportion.", "The states at the Fermi level are averaged over about 0.1 eV.", "A label such as Pd1 counts that element's sites, in the structure's order.", "The formation energy is relative to fcc Rh, fcc Pd (ferromagnetic in r²SCAN, unlike the real metal; the moments lower that metal by about 10 meV per Pd atom) and diamond Ge.", "Our list of phases has no other structure of this formula, so none was compared."], "values": {"formation_energy_eV_per_atom": -0.469, "energy_above_hull_meV_per_atom": 0, "cohesive_energy_eV_per_atom": 4.63, "band_gap_eV": 0.0, "states_at_fermi_level_per_eV_per_atom": 0.25, "unenhanced_sommerfeld_coefficient_mJ_per_K2_per_mol_of_atoms": 0.58, "density_g_per_cm3": 9.35, "volume_Å3_per_atom": 15.83, "magnetic_order": "none", "dimensions_of_bonding": 3, "is_polar": true, "nearest_neighbours_Å": {"Rh–Ge": 2.44, "Pd–Ge": 2.47}, "neighbours": {"Rh": "6 Ge at 2.44 to 2.60 Å and 4 Pd (1 at 2.95, 1 at 2.98 and 2 at 2.99 Å)", "Pd1 and Pd2": "6 Ge at 2.47 to 2.64 Å, 2 Rh at 2.95 to 2.99 Å and 2 Pd at 2.94 to 2.99 Å", "Pd3": "6 Ge at 2.52 to 2.69 Å and 4 Pd (1 at 2.94, 1 at 2.96 and 2 at 2.99 Å)", "Ge1": "1 Rh at 2.44 Å and 5 Pd (2 at 2.54, 2 at 2.61 and 1 at 2.62 Å)", "Ge2": "5 Pd (1 at 2.47, 2 at 2.53 and 2 at 2.65 Å), 1 Rh at 2.60 Å and 2 Ge at 2.88 Å", "Ge3": "2 Rh at 2.49 Å, 4 Pd (1 at 2.52, 2 at 2.62 and 1 at 2.64 Å) and 2 Ge at 2.88 Å", "Ge4": "4 Pd (1 at 2.47, 2 at 2.55 and 1 at 2.69 Å) and 2 Rh at 2.55 Å"}, "shortest_distances_of_other_pairs_Å": {"Rh–Rh": 3.51}, "lowest_mixture_of_other_formulas": [{"formula": "PdGe", "space_group": "Pnma", "share_of_atoms": 0.5, "formation_energy_eV_per_atom": -0.418, "structure_is_from": "the Materials Project"}, {"formula": "RhPdGe2", "space_group": "Pmc2_1", "share_of_atoms": 0.5, "formation_energy_eV_per_atom": -0.514, "structure_is_from": "OQMD"}], "energy_above_that_mixture_meV_per_atom": -3}, "structure": {"cell": {"a": 5.731, "b": 3.508, "c": 6.298, "beta": 90.19}, "sites": [["Rh", "1a", 0, 0, 0], ["Pd", "1a", 0.4977, 0, 0.1189], ["Pd", "1b", 0.0043, 0.5, 0.6148], ["Pd", "1b", 0.502, 0.5, 0.503], ["Ge", "1a", 0.3129, 0, 0.7374], ["Ge", "1a", 0.8202, 0, 0.3793], ["Ge", "1b", 0.1812, 0.5, 0.2275], ["Ge", "1b", 0.6992, 0.5, 0.8909]], "relaxed_in": "r²SCAN", "before_relaxation": {"source": "a calculated one from the Open Quantum Materials Database", "space_group": "Pm", "cell": {"a": 5.825, "b": 3.458, "c": 6.399, "beta": 90.18}, "sites": [["Rh", "1a", 0, 0, 0], ["Pd", "1a", 0.4967, 0, 0.1203], ["Pd", "1b", 0.0056, 0.5, 0.6151], ["Pd", "1b", 0.5027, 0.5, 0.5033], ["Ge", "1a", 0.3136, 0, 0.7416], ["Ge", "1a", 0.8191, 0, 0.3767], ["Ge", "1b", 0.1824, 0.5, 0.2316], ["Ge", "1b", 0.6999, 0.5, 0.8879]]}}, "notes_on_the_results": {"notes": ["The relaxed crystal is itself among the listed phases, one from OQMD.", "No lower state came from starting with parallel or opposed spins."]}, "run_times": {"relaxation_and_ground_state": ["The learned potential PET-MAD, first guess at the structure, which DFT may not use (8 atoms): 13 s on 4 vCPUs (AMD EPYC).", "r²SCAN single point, 6 runs (8 atoms): from 17 s (240 k-points, light settings) to 30 s (240 k-points, spin-polarised, light settings) on 4 vCPUs (AMD EPYC), summing to 2.4 min.", "r²SCAN single point, 5 runs: from 18 s (8 atoms, 672 k-points) to 28 s (16 atoms, 120 k-points, spin-polarised, light settings) on 16 vCPUs (AMD EPYC), summing to 2.1 min.", "r²SCAN relaxation, 2 runs (8 atoms): 16 s (288 k-points, 6 steps) and 26 s (672 k-points, 5 steps) on 16 vCPUs (AMD EPYC).", "r²SCAN single point with band energies (8 atoms, 360 k-points, bands at 492 k-points): 24 s on 16 vCPUs (AMD EPYC).", "Together these used 61 vCPU-minutes."]}}